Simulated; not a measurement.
{"formula": "LaOs4Sb12", "space_group": "Im-3", "property": "the elastic constants, and the bulk, shear and Young's moduli, in HSE06", "method": {"name": "small strains in HSE06, starting from the crystal as relaxed in HSE06", "program": "dft", "run_in": "HSE06", "in_general": "The crystal is relaxed in HSE06, with D3 dispersion if its ground state is in HSE06+D3 or has layers, chains or molecules, and strained slightly along each independent direction, in its magnetic order. Each cell's atoms are relaxed on a coarse k-mesh, and r²SCAN's change of stress on a fine one corrects for that, except in magnetic, correlated or nearly gapless insulators. The moduli are Hill's means at 0 K. The DFT code relaxes the crystal and each strained cell's atoms, and gives the stresses. Our own scripts combine them and fit the constants.", "caveats": ["Those differ slightly, which adds to the error of any difference between the runs, and can by itself fail a check."]}, "structure": {"cell": {"a": 9.31}, "sites": [["La", "2a", 0, 0, 0], ["Os", "8c", 0.25, 0.25, 0.25], ["Sb", "24g", 0, 0.1567, 0.3404]], "relaxed_in": "HSE06", "starting_structure": "a calculated one from the Materials Project"}, "values": {"bulk_modulus_in_HSE06_in_GPa": 118, "shear_modulus_in_HSE06_in_GPa": 65, "Young's_modulus_in_HSE06_in_GPa": 166}, "notes_on_the_results": {"notes": ["The DFT code strained the relaxed crystal in HSE06. Its largest moment is 0.10 μB. Its stresses are corrected for a coarse k-mesh by runs of r²SCAN. r²SCAN has next to no gap there, so a second coarse mesh checks that correction.", "Elastic constants in GPa (atoms relaxed under strains of about 2%): C₁₁ = 240, C₁₂ = 56.9, C₄₄ = 52.1.", "A polycrystal, by Hill's mean: bulk modulus 118 GPa, shear modulus 65.4 GPa, Young's modulus 166 GPa, Poisson's ratio 0.27.", "With 27 k-points on the coarse mesh in place of 8, the bulk and shear moduli are 118 and 65.1 GPa, and single strains' stiffnesses move by up to 1%.", "Held at HSE06's lattice and not its own, and with its atoms relaxed, r²SCAN gives a bulk modulus of 121 GPa and a shear modulus of 63.8 GPa."], "on_the_method": {"caveats": ["The DFT code strained the relaxed crystal in HSE06. Its largest moment is 0.10 μB. Its stresses are corrected for a coarse k-mesh by runs of r²SCAN.", "With 27 k-points on the coarse mesh in place of 8, the bulk and shear moduli are 118 and 65.1 GPa, and single strains' stiffnesses move by up to 1%."]}}, "run_times": {"this_calculation": ["r²SCAN relaxation in a fixed cell for the elastic constants, 6 runs (17 atoms, 7×7×7 k-mesh, spin-polarised): from 76 s (4 steps) to 13 min (5 steps) on 16 vCPUs, summing to 41 min.", "HSE06 relaxation in a fixed cell for the elastic constants, 6 runs (17 atoms, 2×2×2 k-mesh, spin-polarised): from 3.6 min to 16 min (both of those: 4 steps) on 16 vCPUs, summing to 45 min.", "r²SCAN single point for the elastic constants, 5 runs (17 atoms): from 6 s (2×2×2 k-mesh) to 10 s (3×3×3 k-mesh) on 4 vCPUs (AMD EPYC), summing to 42 s.", "r²SCAN single point for the elastic constants, 3 runs (17 atoms, 7×7×7 k-mesh): 18 to 56 s each on 16 vCPUs (Intel Xeon), summing to 2.1 min.", "HSE06 single point for the elastic constants (17 atoms, 3×3×3 k-mesh): 85 s on 32 vCPUs (AMD EPYC).", "HSE06 single point for the elastic constants (17 atoms, 3×3×3 k-mesh): 4.8 min on 16 vCPUs (Intel Xeon).", "Together these used 25 vCPU-hours."]}}